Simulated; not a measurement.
{"formula": "Y2CrFe", "space_group": "R3m", "property": "relaxed structure and formation energy", "method": {"name": "r²SCAN", "program": "dft", "known_error": "On magnetic metals in our tests, it missed measured formation enthalpies by 0.08 eV per atom and volumes by 2% on average. Its competing phases and elements may have used any of our builds. Put on one zero, their energies agreed within 0.13 meV per atom in nine of ten, but about one magnetic run in fifty ended in another state."}, "notes": ["A learned potential took the relaxation's first steps, and DFT finished it. No distortion of lower symmetry was looked for, except any that an order of spins or orbitals brings, so the crystal may be unstable against one.", "The hull is built from a list of measured and predicted phases of these elements, in the same method. Most of those were relaxed by a learned potential and then loosely by DFT, which in a few left the potential's cell as it was.", "In our tests the cohesive energies of 22 transition metals missed by 0.4 eV per atom on average, and a compound carries its elements' errors in proportion.", "The states at the Fermi level are averaged over about 0.1 eV.", "A label such as Y1 counts that element's sites, in the structure's order.", "Our list of phases has no other structure of this formula, so none was compared.", "r²SCAN puts the magnetic metals Cr, Fe and Co too low in energy beside many of their compounds, so one that has been made can seem unstable, most of all where that element is among its competing phases. In our tests, the formation energies of CoSb, Co₂P, Zr₂Co, HfCo₂, FeGe, FeSi and Cr₃Si lay about 0.1 to 0.2 eV per atom above measured ones, but those of Pt's alloys with Cr or Fe (CrPt₃, FePt, FePt₃ and Fe₃Pt) lay about as far below.", "r²SCAN can give a metal moments that are too large, or that the real one lacks, and can choose the wrong order."], "caution": "Some of these results are doubtful; see the notes after them.", "structure": {"cell": {"a": 3.938, "c": 21.709}, "sites": [["Y", "3a", 0, 0, 0], ["Y", "3a", 0, 0, 0.1954], ["Cr", "3a", 0, 0, 0.4269], ["Fe", "3a", 0, 0, 0.7733]], "relaxed_in": "r²SCAN", "before_relaxation": {"source": "a calculated one from the Alexandria database", "space_group": "R3m", "cell": {"a": 3.769, "c": 22.061}, "sites": [["Y", "3a", 0, 0, 0], ["Y", "3a", 0, 0, 0.1903], ["Cr", "3a", 0, 0, 0.424], ["Fe", "3a", 0, 0, 0.7695]]}}, "values": {"formation_energy_eV_per_atom": 0.221, "energy_above_hull_meV_per_atom": 227, "cohesive_energy_eV_per_atom": 3.88, "band_gap_eV": 0.0, "states_at_fermi_level_per_eV_per_atom": 0.87, "unenhanced_sommerfeld_coefficient_mJ_per_K2_per_mol_of_atoms": 2.05, "density_g_per_cm3": 4.88, "volume_Å3_per_atom": 24.3, "magnetic_order": "antiferromagnetic", "kind_of_order_is_decided_in_this_method": false, "net_moment_μB_per_formula_unit": 0.0, "dimensions_of_bonding": 3, "is_polar": true, "nearest_neighbours_Å": {"Cr–Fe": 2.29, "Y–Fe": 2.98, "Y–Cr": 3.05}, "neighbours": {"Y1": "3 Cr at 3.05 Å, 3 Fe at 3.25 Å and 9 Y (3 at 3.76 and 6 at 3.94 Å)", "Y2": "3 Fe at 2.98 Å, 3 Cr at 3.17 Å and 3 Y at 3.76 Å", "Cr": "3 Fe at 2.29 Å and 6 Y (3 at 3.05 and 3 at 3.17 Å)", "Fe": "3 Cr at 2.29 Å and 6 Y (3 at 2.98 and 3 at 3.25 Å)"}, "shortest_distances_of_other_pairs_Å": {"Cr–Cr": 3.94, "Fe–Fe": 3.94}, "lowest_mixture_of_other_formulas": [{"formula": "Y", "share_of_atoms": 0.435}, {"formula": "Y6Fe23", "space_group": "Fm-3m", "share_of_atoms": 0.315, "formation_energy_eV_per_atom": -0.017, "structure_is_from": "the Materials Project"}, {"formula": "Cr", "share_of_atoms": 0.25}], "energy_above_that_mixture_meV_per_atom": 227}, "notes_on_the_results": {"notes": ["The formation energy is relative to hcp Y (ferromagnetic in r²SCAN, unlike the real metal; the moments lower that metal by about 40 meV per Y atom), antiferromagnetic bcc Cr and ferromagnetic bcc Fe.", "The magnetic order is undecided, since the lowest states are too close to rank with confidence."]}, "run_times": {"relaxation_and_ground_state": ["The learned potential PET-OMat, first guess at the structure, which DFT may not use (4 atoms): 9 s on 4 vCPUs (Intel Xeon).", "r²SCAN single point, 4 runs (spin-polarised): from 44 s (4 atoms, 392 k-points, light settings) to 83 s (4 atoms, 338 k-points, light settings) on 4 vCPUs (Intel Xeon), summing to 4.0 min.", "r²SCAN relaxation, 2 runs (4 atoms, 400 k-points): 25 s (7 steps) and 58 s (spin-polarised, 8 steps) on 4 vCPUs (Intel Xeon).", "r²SCAN relaxation, 4 runs (spin-polarised): from 14 s (8 atoms, 200 k-points, 3 steps) to 1.7 min (4 atoms, 2,646 k-points, 6 steps) on 16 vCPUs, summing to 3.1 min.", "r²SCAN single point, 8 runs (light settings): from 10 s (4 atoms, 432 k-points) to 61 s (8 atoms, 196 k-points, spin-polarised) on 4 vCPUs (Intel Xeon), summing to 4.2 min.", "r²SCAN single point, 9 runs (spin-polarised): from 11 s (8 atoms, 196 k-points, light settings) to 1.9 min (16 atoms, 400 k-points, light settings) on 16 vCPUs, summing to 6.6 min.", "r²SCAN single point with band energies (8 atoms, 1,323 k-points, bands at 148 k-points, spin-polarised): 52 s on 16 vCPUs (Intel Xeon).", "Together these used 3.5 vCPU-hours."]}}